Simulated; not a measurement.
{"formula": "Th2Te3O11", "space_group": "P2_1/c", "property": "effective masses", "method": {"name": "r²SCAN without spin–orbit coupling or phonons, as the bare bands' conductivity masses, averaged over each edge's carriers at 300 K", "program": "The DFT code and BoltzTraP2 26.3.1"}, "notes": ["A carrier's mass is the harmonic mean over directions.", "The distance to the next band is the least at one k-point, among the states within 0.1 eV of the edge.", "In reality an actinide's 5f bands are much changed by spin–orbit coupling and by correlation, which are left out, so the figures for any edge that is made of them are only a rough guide.", "Coordinates of k are in the reciprocal axes of the conventional cell.", "The remaining notes are on the crystal's structure and ground state.", "The gap in r²SCAN is typically 20 to 30% too narrow, by our tests."], "caution": "Some of these results are doubtful; see the notes after them.", "values": {"electron_mass_mₑ": 1.9, "electron_masses_by_direction_mₑ": {"at 3° from a": 1.1, "along b": 1.8, "at 3° from the normal to the ab plane": 8.0}, "electron_density_of_states_mass_mₑ": 2.3, "effective_density_of_conduction_states_at_300_K_per_cm3": 8.5e+19, "conduction_bottom_at": "Γ", "distance_to_the_next_conduction_band_eV": 0.0, "hole_mass_mₑ": 3.1, "hole_masses_by_direction_mₑ": {"along b": 1.4, "at 4° from c": 5.3, "at 4° from the normal to the bc plane": 12}, "hole_density_of_states_mass_mₑ": 3.3, "effective_density_of_valence_states_at_300_K_per_cm3": 1.5e+20, "valence_top_at": "zone-boundary point k = (0.5, 0, 0)", "distance_to_the_next_valence_band_eV": 0.0}, "structure": {"cell": {"a": 12.472, "b": 5.316, "c": 17.463, "beta": 130.69}, "sites": [["Th", "4e", 0.1489, 0.2285, 0.1013], ["Th", "4e", 0.3447, 0.2112, 0.3964], ["Te", "4e", 0.0553, 0.7058, 0.1918], ["Te", "4e", 0.248, 0.7437, 0.9965], ["Te", "4e", 0.4669, 0.6389, 0.3129], ["O", "4e", 0.0215, 0.6293, 0.072], ["O", "4e", 0.0827, 0.6014, 0.4672], ["O", "4e", 0.1456, 0.1115, 0.7363], ["O", "4e", 0.154, 0.5201, 0.8843], ["O", "4e", 0.2227, 0.594, 0.7393], ["O", "4e", 0.2419, 0.4969, 0.4217], ["O", "4e", 0.2705, 0.5172, 0.0886], ["O", "4e", 0.3464, 0.5068, 0.6143], ["O", "4e", 0.3818, 0.1809, 0.768], ["O", "4e", 0.4199, 0.6017, 0.0318], ["O", "4e", 0.4655, 0.6214, 0.4189]], "relaxed_in": "r²SCAN", "starting_structure": "a measured one from the Crystallography Open Database"}, "ground_state": {"method": "r²SCAN", "program": "dft", "energy_above_hull_meV_per_atom": 1, "magnetic_order": "none"}, "notes_on_the_results": {"on_the_method": {"known_error": "We have no test on bands as narrow as its holes', whose masses depend strongly on the functional, and whose real carriers often hop as small polarons."}}, "run_times": {"this_property": ["r²SCAN single point with band energies, 5 runs (64 atoms, 12 k-points): from 69 s (bands at 25 k-points) to 3.8 min (bands at 320 k-points) on 16 vCPUs, summing to 12 min.", "BoltzTraP2, band interpolation and Boltzmann transport (64 atoms, 12 bands, 359 irreducible k-points): 4 s on 4 vCPUs (Intel Xeon).", "Together these used 3.2 vCPU-hours."]}}